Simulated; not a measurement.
{"material": "IrO₂ on InGaAs₂(110)", "family": "semiconductors under one contact", "design": {"semiconductor": "InGaAs2", "face": "(110)", "contact": "IrO2"}, "name": "IrO₂ on InGaAs₂(110)", "semiconductor": "InGaAs2", "semiconductor_face": "(110)", "contact": "IrO2", "contact_structure": "rutile type", "contact_space_group": "P4_2/mnm", "spin": "none, so any magnetic order is left out", "terminating_element": null, "segregated_element": null, "method": "Periodic cells of alternating semiconductor and contact, each with two interfaces and its own orientation of the contact, which takes the strain. The learned potential PET-MAD chose each cell's endings and arrangement. Our DFT code then relaxed all but the semiconductor's middle in r²SCAN (with that build's own PAW datasets, at 570 eV). That build's own runs of the bulk crystals set its energies and levels against tables of the crystals' lattices, energies of formation and HSE06 band edges. Those tables and the comparison with measurements were made beforehand, with older builds of our DFT code. A barrier joins r²SCAN's Fermi level to the bulk's HSE06 band edges through the electrostatic potential in that middle, with spin–orbit coupling in the valence edge. It and the interface energy are means of the cell's two interfaces. The interface energy is against the bulk semiconductor and the strained contact, whose strain energy is the learned potential's, at the chemical potentials given, which are in the middle of any range that is left free, and against the pure element for any added atoms. That with no reservoir has each cell at the potentials that favour it least, of those that the two crystals allow with the difference between the two mixed elements held as given. A relaxation has settled once its forces are under 0.12 eV/Å and the next step promises under 0.03 eV, or once they are under 0.35 eV/Å and two steps have gained under 0.03 eV.", "check_against_measurements": {"summary": "The calculated electron barriers were compared with 84 published values, for cleanly laid metals and a few silicides on 16 semiconductors, and their difference between two semiconductors under one contact was 0.42 eV off (root mean square), or 0.38 eV without two partly finished cases. Diamond, SiC, GaN and ZnO were then set aside, as their barriers had been 0.6 to 1.2 eV off in separate checks of changing the contact, and on the other eleven it was 0.30 eV off, against 0.58 eV for predicting none, with barriers that were 0.16 eV too low on average, and nearly 0.4 eV on ZnS, ZnTe and CdTe. The difference between two contacts on one III–V crystal was worse than predicting none, and so was that between two nitrides or other such compounds on Si or Ge. On Ge, counting a later comparison, six of the seven contacts that were calculated under 0.35 eV measure 0.49 to 0.60. The ordered alloys, InAs, GaSb, AlSb, AlP, BP, BAs, BeTe, CdSe, the polar faces of CdS, compound contacts on any of these but Si and Ge, hole barriers, interface energies and the effect of changing the face are unchecked.", "properties": {"electron barrier": {"bar": "missed, with an error in a change of 0.42 eV, against a bar of 0.40 and 1.50 for predicting no change, once two partly finished cases are counted", "least_change_taken_as_resolved": "0.45 eV"}}, "failed": {"a barrier's change between two contacts on one III–V crystal": "an error in a change of 0.22 eV, against a bar of 0.40 and 0.17 for predicting no change", "a barrier's change between two nitrides or other such compounds on Si or Ge": "an error in a change of 0.36 eV, against a bar of 0.40 and 0.26 for predicting no change"}}, "notes": ["arsenic's chemical potential is against its layers as r²SCAN relaxed them, which lie much further apart than in grey arsenic", "every interface is clean and at 0 K; the search lets the outer 3 to 4 Å of each crystal mix, which for a reactive metal can take up most or all of the contact, as that may be only 11 Å thick", "the search is short and can miss the lowest arrangement, and the barriers have no image lowering or band bending", "the k-mesh is shifted to leave out the zone's centre, so states at a band's very edge aren't sampled; a negative barrier means that the Fermi level lies in the band, and its size is rough", "VASP supplied the band edges' small steps from the k-mesh to the true extrema, and the spin–orbit shift", "the two mixed elements' chemical potentials differ as the energies of formation of InAs and GaAs do, or as nearly as the contact allows", "InGaAs₂ is an ordered crystal, which stands for the alloy with equal parts"], "caution": "Some of these results are doubtful; see the notes after them.", "electron_barrier_eV": 0.39, "hole_barrier_eV": 0.13, "hse06_band_gap_eV": 0.52, "interface_energy_J_per_m2": -1.52, "interface_energy_with_no_reservoir_J_per_m2": -0.35, "values_are": "means over the cells", "cells_without_a_result": 0, "barrier_standard_error_eV": 0.14, "barrier_standard_error_is": "from the 0.14 eV by which such a contact's cells usually scatter", "chemical_potentials_against_the_elements_eV": {"In": -0.36, "Ga": -0.49, "As": -0.36, "Ir": -1.42, "O": -0.71}, "cells": [{"contact_face": "(101)", "contact_strains_percent": [2.9, -2.9], "area_angstrom2": 98.4, "formula": "As49Ga29In24Ir32O82", "electron_barrier_eV": 0.39, "hole_barrier_eV": 0.13, "interface_energy_J_per_m2": -1.52, "rough_electron_barriers_at_the_semiconductors_upper_and_lower_faces_from_the_field_in_its_middle_eV": [0.47, 0.32], "depth_of_the_deepest_atom_whose_bonding_differs_from_the_bulks_angstrom": 3.9, "k_mesh": [4, 2, 1], "largest_force_eV_per_angstrom": 0.112, "relaxation_settled": true, "thickest_mixed_layer_angstrom": 1.7, "contact_atoms": 114, "contact_atoms_over_3.6_angstrom_from_the_semiconductors": 56, "structure_from_the_learned_potential": {"lattice_angstrom": [[4.154, 5.92, 0.0], [-12.462, 5.92, 0.0], [5.636, -3.269, 38.13]], "species": ["O", "O", "O", "O", "O", "O", "O", "O", "Ir", "Ir", "Ir", "Ir", "Ir", "Ir", "Ir", "Ir", "O", "O", "O", "O", "O", "O", "O", "O", "O", "O", "O", "O", "O", "O", "Ga", "O", "O", "As", "Ga", "Ga", "As", "Ga", "As", "In", "O", "As", "As", "As", "In", "In", "As", "In", "Ga", "As", "Ga", "Ga", "Ga", "As", "As", "As", "As", "In", "As", "In", "As", "In", "As", "In", "Ga", "As", "Ga", "As", "Ga", "As", "Ga", "As", "As", "In", "As", "In", "As", "In", "As", "In", "Ga", "As", "Ga", "As", "Ga", "As", "Ga", "As", "As", "In", "As", "In", "As", "In", "As", "In", "Ga", "As", "Ga", "As", "Ga", "As", "Ga", "As", "As", "As", "As", "As", "In", "In", "In", "In", "Ga", "As", "Ga", "As", "Ga", "As", "Ga", "As", "In", "As", "In", "As", "As", "In", "As", "O", "O", "Ga", "In", "Ga", "Ga", "Ga", "As", "O", "O", "O", "O", "O", "O", "O", "Ga", "As", "O", "O", "O", "O", "O", "O", "O", "O", "Ir", "Ir", "Ir", "Ir", "Ir", "Ir", "Ir", "Ir", "O", "O", "O", "O", "O", "O", "O", "O", "O", "O", "O", "O", "O", "O", "O", "O", "Ir", "Ir", "Ir", "Ir", "Ir", "Ir", "Ir", "Ir", "O", "O", "O", "O", "O", "O", "O", "O", "O", "O", "O", "O", "O", "O", "O", "O", "Ir", "Ir", "Ir", "Ir", "Ir", "Ir", "Ir", "Ir", "O", "O", "O", "O", "O", "O", "O", "O"], "cartesian_positions_angstrom": [[1.38, 6.778, -14.96], [-4.814, 9.639, -14.963], [-3.769, 5.208, -14.925], [-0.232, 2.13, -14.898], [-10.017, 8.177, -14.952], [-7.553, 9.447, -14.921], [-1.314, 6.518, -14.886], [-6.489, 5.005, -14.896], [3.142, 6.39, -14.188], [-6.214, 10.733, -14.212], [-5.147, 6.297, -14.139], [-8.284, 7.755, -14.148], [-2.014, 4.866, -14.087], [-0.029, 7.82, -14.089], [1.129, 3.379, -14.087], [-3.075, 9.275, -14.086], [-9.038, 6.075, -13.418], [-3.825, 7.591, -13.312], [-7.637, 11.729, -13.345], [2.474, 4.729, -13.305], [-6.541, 7.352, -13.313], [-2.824, 3.193, -13.237], [-0.256, 4.468, -13.207], [-5.54, 2.946, -13.189], [-1.113, 1.243, -12.352], [-7.446, 4.204, -12.304], [-6.163, 10.026, -12.286], [-4.764, 5.677, -12.242], [1.323, 2.586, -12.266], [-2.069, 5.734, -12.208], [-8.467, 10.534, -12.137], [-8.427, 8.567, -12.16], [0.354, 7.161, -12.117], [-2.326, 2.251, -11.784], [-0.251, 5.447, -11.622], [-8.888, 5.224, -11.658], [-3.452, 6.738, -11.601], [-6.37, 8.23, -11.697], [-9.951, 7.704, -11.361], [-5.704, 3.979, -11.178], [-8.361, 11.24, -10.474], [-3.959, 4.94, -9.463], [-8.043, 4.585, -9.408], [0.066, 4.656, -9.33], [-5.851, 8.785, -9.191], [-2.113, 3.219, -9.111], [-8.106, 10.271, -8.999], [-10.352, 8.99, -9.072], [-8.277, 5.875, -7.32], [-2.121, 7.529, -7.512], [-0.183, 6.092, -7.199], [-4.033, 5.993, -7.181], [-8.313, 11.881, -7.186], [-2.105, 1.358, -7.308], [-6.186, 7.22, -7.19], [-10.38, 7.231, -7.208], [-8.308, 4.557, -5.193], [-6.231, 8.88, -5.193], [-4.154, 4.557, -5.193], [-6.231, 2.96, -5.193], [-8.308, 10.478, -5.193], [-10.385, 8.88, -5.193], [0.0, 4.557, -5.193], [-2.077, 2.96, -5.193], [-8.308, 5.92, -3.116], [-6.231, 7.283, -3.116], [-4.154, 5.92, -3.116], [-2.077, 7.283, -3.116], [-12.462, 5.92, -3.116], [-10.385, 7.283, -3.116], [0.0, 5.92, -3.116], [-2.077, 1.363, -3.116], [-8.308, 4.557, -1.038], [-6.231, 8.88, -1.038], [-4.154, 4.557, -1.038], [-6.231, 2.96, -1.038], [-8.308, 10.478, -1.038], [-10.385, 8.88, -1.038], [0.0, 4.557, -1.038], [-2.077, 2.96, -1.038], [-8.308, 5.92, 1.038], [-6.231, 7.283, 1.038], [-4.154, 5.92, 1.038], [-2.077, 7.283, 1.038], [-12.462, 5.92, 1.038], [-10.385, 7.283, 1.038], [0.0, 5.92, 1.038], [-2.077, 1.363, 1.038], [-8.308, 4.557, 3.116], [-6.231, 8.88, 3.116], [-4.154, 4.557, 3.116], [-2.077, 8.88, 3.116], [-8.308, 10.478, 3.116], [-10.385, 8.88, 3.116], [0.0, 4.557, 3.116], [-2.077, 2.96, 3.116], [-8.308, 5.92, 5.193], [-6.231, 7.283, 5.193], [-4.154, 5.92, 5.193], [-2.077, 7.283, 5.193], [-12.462, 5.92, 5.193], [-10.385, 7.283, 5.193], [0.0, 5.92, 5.193], [-2.077, 1.363, 5.193], [-8.268, 10.448, 7.208], [-8.286, 4.541, 7.28], [0.012, 4.598, 7.298], [-4.245, 4.604, 7.3], [-2.144, 3.115, 7.158], [-10.376, 8.905, 7.229], [-6.174, 8.824, 7.308], [-2.089, 8.768, 7.402], [4.062, 6.106, 9.081], [-2.111, 1.496, 9.188], [-0.086, 6.124, 9.308], [-10.349, 7.199, 9.278], [-8.205, 5.814, 9.431], [-6.178, 7.206, 9.391], [-4.032, 5.826, 9.542], [-2.121, 7.415, 9.654], [1.93, 3.325, 10.79], [-8.417, 10.704, 11.097], [-6.304, 9.202, 11.05], [-3.807, 9.982, 11.192], [-4.507, 4.025, 11.243], [-2.139, 2.875, 11.37], [-0.1, 4.762, 11.445], [-7.312, 8.757, 12.878], [-3.296, 6.569, 13.147], [-3.944, 4.791, 13.465], [-7.64, 5.112, 13.519], [-8.386, 10.208, 13.535], [0.731, 5.144, 13.766], [-1.428, 2.449, 13.83], [-10.623, 6.94, 13.827], [-6.095, 6.441, 14.302], [2.545, 4.947, 14.29], [-8.934, 6.629, 14.302], [-1.131, 8.062, 14.328], [-2.647, 3.731, 14.37], [0.066, 3.551, 14.387], [-7.081, 11.279, 14.387], [-6.545, 8.164, 14.403], [-2.737, 7.433, 14.493], [-5.374, 9.299, 15.272], [0.775, 6.288, 15.277], [-4.428, 4.85, 15.355], [-8.002, 9.012, 15.364], [-10.671, 7.783, 15.404], [-0.918, 1.575, 15.434], [-7.13, 4.518, 15.471], [-1.975, 6.1, 15.488], [2.504, 5.834, 16.188], [-3.674, 8.762, 16.22], [-0.567, 7.367, 16.215], [-5.815, 5.811, 16.233], [-2.73, 4.408, 16.244], [-8.895, 7.396, 16.255], [0.376, 2.91, 16.255], [-6.753, 10.399, 16.258], [-3.386, 2.717, 16.975], [1.747, 4.183, 16.991], [-7.15, 6.98, 17.048], [-4.49, 7.123, 17.007], [-0.97, 4.02, 17.048], [-9.62, 5.752, 17.05], [-8.205, 11.4, 17.053], [-1.948, 8.428, 17.093], [-3.733, 9.756, 18.03], [-8.903, 8.297, 18.012], [2.5, 6.753, 17.985], [-2.718, 5.286, 18.041], [-6.394, 9.582, 18.029], [0.813, 2.152, 18.056], [-0.17, 6.585, 18.024], [-5.415, 5.113, 18.063], [-7.152, 7.921, 18.823], [0.097, 0.476, 18.824], [-0.943, 4.929, 18.821], [-6.133, 3.45, 18.837], [-9.218, 4.969, 18.839], [2.169, 3.445, 18.818], [-2.999, 1.963, 18.807], [-4.068, 6.409, 18.83], [-7.883, 6.265, 19.62], [-8.944, 10.653, 19.602], [-1.658, 3.254, 19.599], [-2.707, 7.699, 19.596], [-10.607, 6.045, 19.653], [0.811, 4.546, 19.626], [-4.362, 3.08, 19.621], [-5.408, 7.541, 19.638], [-6.13, 4.389, 20.603], [-7.167, 8.834, 20.597], [0.1, 1.384, 20.608], [-0.944, 5.832, 20.598], [-4.668, 10.142, 20.638], [-9.88, 8.613, 20.635], [1.546, 7.128, 20.624], [-3.664, 5.676, 20.638], [-5.411, 8.477, 21.41], [-10.603, 6.952, 21.435], [0.822, 5.458, 21.406], [-4.371, 4.003, 21.397], [-7.467, 5.519, 21.433], [-8.541, 9.908, 21.42], [-1.256, 2.492, 21.413], [-2.307, 6.952, 21.396], [-6.121, 6.811, 22.232], [-7.211, 11.212, 22.224], [0.097, 3.774, 22.179], [-0.927, 8.232, 22.134], [-8.838, 6.602, 22.261], [2.573, 5.09, 22.235], [-2.609, 3.628, 22.2], [-3.641, 8.111, 22.195]]}, "structure_relaxed_in_r2scan": {"lattice_angstrom": [[4.154, 5.92, 0.0], [-12.462, 5.92, 0.0], [5.618, -3.273, 38.117]], "species": ["O", "O", "O", "O", "O", "O", "O", "O", "Ir", "Ir", "Ir", "Ir", "Ir", "Ir", "Ir", "Ir", "O", "O", "O", "O", "O", "O", "O", "O", "O", "O", "O", "O", "O", "O", "Ga", "O", "O", "As", "Ga", "Ga", "As", "Ga", "As", "In", "O", "As", "As", "As", "In", "In", "As", "In", "Ga", "As", "Ga", "Ga", "Ga", "As", "As", "As", "As", "In", "As", "In", "As", "In", "As", "In", "Ga", "As", "Ga", "As", "Ga", "As", "Ga", "As", "As", "In", "As", "In", "As", "In", "As", "In", "Ga", "As", "Ga", "As", "Ga", "As", "Ga", "As", "As", "In", "As", "In", "As", "In", "As", "In", "Ga", "As", "Ga", "As", "Ga", "As", "Ga", "As", "As", "As", "As", "As", "In", "In", "In", "In", "Ga", "As", "Ga", "As", "Ga", "As", "Ga", "As", "In", "As", "In", "As", "As", "In", "As", "O", "O", "Ga", "In", "Ga", "Ga", "Ga", "As", "O", "O", "O", "O", "O", "O", "O", "Ga", "As", "O", "O", "O", "O", "O", "O", "O", "O", "Ir", "Ir", "Ir", "Ir", "Ir", "Ir", "Ir", "Ir", "O", "O", "O", "O", "O", "O", "O", "O", "O", "O", "O", "O", "O", "O", "O", "O", "Ir", "Ir", "Ir", "Ir", "Ir", "Ir", "Ir", "Ir", "O", "O", "O", "O", "O", "O", "O", "O", "O", "O", "O", "O", "O", "O", "O", "O", "Ir", "Ir", "Ir", "Ir", "Ir", "Ir", "Ir", "Ir", "O", "O", "O", "O", "O", "O", "O", "O"], "cartesian_positions_angstrom": [[1.387, 6.775, -14.973], [-4.802, 9.642, -14.962], [-3.768, 5.215, -14.925], [-0.231, 2.137, -14.908], [-10.018, 8.175, -14.951], [-7.544, 9.45, -14.926], [-1.316, 6.518, -14.901], [-6.495, 5.006, -14.9], [3.152, 6.391, -14.195], [-6.211, 10.735, -14.196], [-5.147, 6.295, -14.146], [-8.289, 7.757, -14.149], [-2.02, 4.869, -14.091], [-0.029, 7.803, -14.108], [1.122, 3.385, -14.103], [-3.072, 9.264, -14.093], [-9.036, 6.068, -13.424], [-3.835, 7.578, -13.319], [-7.633, 11.731, -13.328], [2.459, 4.735, -13.312], [-6.549, 7.34, -13.316], [-2.825, 3.18, -13.257], [-0.27, 4.464, -13.236], [-5.538, 2.919, -13.21], [-1.078, 1.272, -12.354], [-7.431, 4.194, -12.314], [-6.142, 10.014, -12.285], [-4.748, 5.638, -12.268], [1.298, 2.666, -12.248], [-2.073, 5.734, -12.222], [-8.491, 10.532, -12.148], [-8.436, 8.567, -12.164], [0.365, 7.133, -12.157], [-2.328, 2.242, -11.802], [-0.248, 5.426, -11.635], [-8.872, 5.205, -11.651], [-3.457, 6.718, -11.608], [-6.4, 8.225, -11.689], [-10.0, 7.688, -11.386], [-5.704, 3.979, -11.175], [-8.406, 11.231, -10.483], [-3.971, 4.927, -9.444], [-8.047, 4.593, -9.385], [0.09, 4.674, -9.347], [-5.868, 8.788, -9.212], [-2.082, 3.231, -9.1], [-8.134, 10.27, -8.996], [-10.36, 8.938, -9.088], [-8.276, 5.881, -7.302], [-2.119, 7.537, -7.525], [-0.184, 6.097, -7.194], [-4.037, 6.005, -7.172], [-8.314, 11.877, -7.182], [-2.106, 1.353, -7.306], [-6.191, 7.224, -7.19], [-10.38, 7.224, -7.188], [-8.308, 4.557, -5.193], [-6.231, 8.88, -5.193], [-4.154, 4.557, -5.193], [-6.231, 2.96, -5.193], [-8.308, 10.478, -5.193], [-10.385, 8.88, -5.193], [0.0, 4.557, -5.193], [-2.077, 2.96, -5.193], [-8.308, 5.92, -3.116], [-6.231, 7.283, -3.116], [-4.154, 5.92, -3.116], [-2.077, 7.283, -3.116], [-12.462, 5.92, -3.116], [-10.385, 7.283, -3.116], [0.0, 5.92, -3.116], [-2.077, 1.363, -3.116], [-8.308, 4.557, -1.038], [-6.231, 8.88, -1.038], [-4.154, 4.557, -1.038], [-6.231, 2.96, -1.038], [-8.308, 10.478, -1.038], [-10.385, 8.88, -1.038], [0.0, 4.557, -1.038], [-2.077, 2.96, -1.038], [-8.308, 5.92, 1.038], [-6.231, 7.283, 1.038], [-4.154, 5.92, 1.038], [-2.077, 7.283, 1.038], [-12.462, 5.92, 1.038], [-10.385, 7.283, 1.038], [0.0, 5.92, 1.038], [-2.077, 1.363, 1.038], [-8.308, 4.557, 3.116], [-6.231, 8.88, 3.116], [-4.154, 4.557, 3.116], [-2.077, 8.88, 3.116], [-8.308, 10.478, 3.116], [-10.385, 8.88, 3.116], [0.0, 4.557, 3.116], [-2.077, 2.96, 3.116], [-8.308, 5.92, 5.193], [-6.231, 7.283, 5.193], [-4.154, 5.92, 5.193], [-2.077, 7.283, 5.193], [-12.462, 5.92, 5.193], [-10.385, 7.283, 5.193], [0.0, 5.92, 5.193], [-2.077, 1.363, 5.193], [-8.257, 10.447, 7.211], [-8.284, 4.542, 7.277], [0.01, 4.61, 7.3], [-4.238, 4.624, 7.299], [-2.142, 3.12, 7.15], [-10.377, 8.912, 7.228], [-6.169, 8.807, 7.318], [-2.08, 8.781, 7.397], [4.076, 6.128, 9.052], [-2.103, 1.508, 9.179], [-0.068, 6.143, 9.302], [-10.337, 7.216, 9.278], [-8.205, 5.817, 9.422], [-6.176, 7.201, 9.416], [-4.031, 5.822, 9.55], [-2.114, 7.425, 9.653], [1.958, 3.337, 10.803], [-8.431, 10.769, 11.12], [-6.34, 9.228, 11.041], [-3.833, 9.988, 11.187], [-4.497, 4.005, 11.232], [-2.101, 2.878, 11.375], [-0.081, 4.785, 11.445], [-7.32, 8.746, 12.888], [-3.26, 6.531, 13.138], [-3.932, 4.75, 13.458], [-7.601, 5.129, 13.508], [-8.387, 10.197, 13.536], [0.75, 5.149, 13.764], [-1.393, 2.441, 13.813], [-10.61, 6.908, 13.852], [-6.072, 6.454, 14.3], [2.56, 4.958, 14.312], [-8.92, 6.591, 14.334], [-1.098, 8.054, 14.335], [-2.645, 3.691, 14.384], [0.088, 3.556, 14.387], [-7.09, 11.264, 14.42], [-6.548, 8.171, 14.412], [-2.702, 7.398, 14.481], [-5.378, 9.29, 15.296], [0.778, 6.275, 15.318], [-4.416, 4.86, 15.364], [-8.006, 9.013, 15.37], [-10.658, 7.768, 15.426], [-0.902, 1.57, 15.427], [-7.104, 4.512, 15.461], [-1.95, 6.074, 15.48], [2.504, 5.83, 16.194], [-3.658, 8.734, 16.192], [-0.568, 7.347, 16.233], [-5.814, 5.812, 16.23], [-2.733, 4.388, 16.24], [-8.888, 7.386, 16.261], [0.378, 2.904, 16.254], [-6.764, 10.393, 16.267], [-3.398, 2.702, 16.992], [1.752, 4.174, 16.995], [-7.155, 6.957, 17.062], [-4.481, 7.107, 17.002], [-0.979, 3.998, 17.057], [-9.631, 5.749, 17.069], [-8.21, 11.406, 17.059], [-1.945, 8.412, 17.088], [-3.735, 9.759, 18.022], [-8.901, 8.289, 18.01], [2.494, 6.75, 17.986], [-2.721, 5.269, 18.038], [-6.4, 9.581, 18.042], [0.809, 2.157, 18.061], [-0.171, 6.58, 18.035], [-5.416, 5.116, 18.065], [-7.155, 7.91, 18.821], [0.093, 0.478, 18.82], [-0.953, 4.919, 18.819], [-6.137, 3.444, 18.821], [-9.224, 4.963, 18.836], [2.164, 3.44, 18.811], [-3.005, 1.953, 18.808], [-4.068, 6.4, 18.821], [-7.9, 6.254, 19.618], [-8.956, 10.65, 19.596], [-1.671, 3.243, 19.605], [-2.718, 7.69, 19.588], [-10.613, 6.038, 19.656], [0.8, 4.536, 19.628], [-4.373, 3.07, 19.619], [-5.411, 7.528, 19.633], [-6.138, 4.389, 20.584], [-7.171, 8.837, 20.585], [0.092, 1.386, 20.602], [-0.952, 5.832, 20.588], [-4.674, 10.141, 20.625], [-9.881, 8.616, 20.618], [1.542, 7.123, 20.614], [-3.666, 5.674, 20.631], [-5.421, 8.471, 21.396], [-10.613, 6.951, 21.428], [0.811, 5.453, 21.402], [-4.39, 3.995, 21.389], [-7.479, 5.518, 21.421], [-8.554, 9.908, 21.402], [-1.272, 2.487, 21.406], [-2.322, 6.948, 21.385], [-6.133, 6.804, 22.194], [-7.226, 11.199, 22.201], [0.072, 3.768, 22.166], [-0.948, 8.216, 22.113], [-8.851, 6.604, 22.246], [2.56, 5.08, 22.221], [-2.63, 3.624, 22.189], [-3.66, 8.1, 22.177]]}}], "notes_on_the_results": {"notes": ["in its cell the two crystals have mixed, so the interface isn't abrupt: the barrier there is that of the mixed layer found, and not of the contact's own crystal and face, and the interface energy includes the heat of that reaction, as far as this thin cell and short search let it go", "the search could add or remove atoms at the chemical potentials given, as if from a reservoir, and the interface energy includes what that gained; had the two crystals been their only source, with pure elements left over or the alloy's proportions shifted, the same cells would give −0.35 J/m², or less if those elements reacted in turn", "the calculated gap is 0.2 to 0.4 eV narrower than the measured one"]}, "run_times": ["structure search with the learned potential PET-MAD, 6 runs (157 to 234 atoms): 729 to 1,094 s each on 16 vCPUs (AMD EPYC, Intel Xeon).", "r²SCAN relaxation of a contact's cell in our DFT code (216 atoms): 132 s on 32 vCPUs (AMD EPYC).", "r²SCAN single point of a contact's cell in our DFT code (216 atoms): 424 s on 32 vCPUs (Intel Xeon).", "r²SCAN single point of the bulk semiconductor in our DFT code (4 atoms): 14 s on 16 vCPUs (Intel Xeon).", "r²SCAN single points of the bulk references in our DFT code, 4 runs (1 to 6 atoms): 5 to 15 s each on 8 vCPUs (AMD EPYC, Intel Xeon).", "r²SCAN single points of the bulk references in our DFT code, 3 runs (1 to 4 atoms): 5 to 7 s each on 16 vCPUs (AMD EPYC)."]}